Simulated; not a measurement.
{"formula": "Na2PdS8O26", "space_group": "P2_1/c", "property": "band gap", "method": {"name": "HSE06, without phonons or spin–orbit coupling, but for the values that name the coupling", "program": "dft", "known_error": "We have no test on such crystals, and in our tests on nine compounds of Pd, Pt or Ir without moments, none an oxide, fluoride or chloride, HSE06 missed the measured gap by 0.3 eV on average, either way."}, "notes": ["If this gap lies between the filled and the empty d levels of Pd, excitations within that shell can absorb light far below it.", "Coordinates of k are in the reciprocal axes of the conventional cell."], "structure": {"cell": {"a": 7.07, "b": 16.082, "c": 9.326, "beta": 101.02}, "sites": [["Na", "4e", 0.2508, 0.123, 0.6182], ["Pd", "2a", 0, 0, 0], ["S", "4e", 0.155, 0.7055, 0.1963], ["S", "4e", 0.2178, 0.6168, 0.7393], ["S", "4e", 0.2859, 0.1503, 0.0483], ["S", "4e", 0.4575, 0.5889, 0.191], ["O", "4e", 0.0043, 0.6609, 0.1068], ["O", "4e", 0.0605, 0.6023, 0.8117], ["O", "4e", 0.1209, 0.1057, 0.0886], ["O", "4e", 0.1492, 0.7044, 0.6352], ["O", "4e", 0.1863, 0.7041, 0.3505], ["O", "4e", 0.2292, 0.5603, 0.6164], ["O", "4e", 0.3057, 0.2309, 0.1137], ["O", "4e", 0.3129, 0.5264, 0.1654], ["O", "4e", 0.312, 0.1393, 0.9019], ["O", "4e", 0.3595, 0.6782, 0.1471], ["O", "4e", 0.3809, 0.0877, 0.3786], ["O", "4e", 0.4033, 0.6343, 0.8238], ["O", "4e", 0.4814, 0.0946, 0.1389]], "relaxed_in": "r²SCAN", "starting_structure": "a calculated one from the Materials Project"}, "values": {"band_gap_eV": 3.92, "gap_type": "direct", "valence_top_at": "Γ", "conduction_bottom_at": "Γ", "least_direct_gap_eV": 3.92, "band_gap_with_spin_orbit_eV": 3.89}, "ground_state": {"method": "r²SCAN", "program": "dft", "energy_above_hull_meV_per_atom": 0, "band_gap_eV": 2.19, "magnetic_order": "none"}, "notes_on_the_results": {"notes": ["The conduction bands are as low at the zone-boundary point k = (0.5, 0, 0), to within 0.01 eV.", "The gap with spin–orbit coupling is HSE06's, less the 0.03 eV that the coupling takes from the gap in r²SCAN on this structure."]}, "run_times": {"this_property": ["HSE06 single point with band energies (74 atoms, 6 k-points, bands at 10 k-points): 75 s on 32 vCPUs (Intel Xeon).", "r²SCAN+SOC single point with band energies (74 atoms, 12 k-points, with a search for the band edges over many further k-points): 47 s on 16 vCPUs (AMD EPYC).", "Together these used 53 vCPU-minutes.", "Of these, the runs added for a study of the band edges with spin–orbit coupling (methods run: r²SCAN+SOC) used 13 vCPU-minutes.", "A calculation may also rest on runs that weren't added for it."]}}